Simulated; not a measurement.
{"formula": "La4SnSbN", "space_group": "Cmcm", "property": "Mössbauer parameters", "of": {"nucleus": "121Sb"}, "method": {"name": "r²SCAN+rVV10", "program": "dft", "known_error": "In our tests its isomer shifts missed 16 measured ones by 0.5 mm/s on average, and its quadrupole couplings missed 83 measured ones of various elements, three of them Sb's, by 10% in the median."}, "notes": ["The parameters are for atoms at rest. Velocities are for the γ ray of 37.13 keV. The coupling is eQVzz, for the ground level's tabulated quadrupole moment Q of −543 mb (Stone, IAEA, INDC(NDS)-0833, 2021).", "The hyperfine field rests on the calculated magnetic order, leaves out its orbital and dipolar parts, and isn't given as a value. At Sb in Pd₂MnSb it was 15% too large (Phys. Rev. C 13, OSTI 7362589).", "The isomer shift is against InSb, from the density at the nucleus by a straight line that is fitted to the measured shifts of 16 sites. In our tests that line put InSb itself at +0.47 mm/s, and not at zero. How well it ranks similar crystals hasn't been tested.", "Spin–orbit coupling is left out, which can move the gradients at and beside Sn and Sb. In our tests it moved some heavy elements' by next to nothing, and Bi's in Bi₂Se₃ by over half.", "The gradients are those of the magnetic state, whose order, uneven filling of the orbitals or slight distortion can give a site a gradient or an asymmetry that the structure's symmetry forbids.", "The remaining notes are on the crystal's structure and ground state.", "r²SCAN+rVV10 can give a metal moments that are too large, or that the real one lacks, and can choose the wrong order."], "structure": {"cell": {"a": 6.884, "b": 17.501, "c": 6.898}, "sites": [["La", "4c", 0, 0.0758, 0.25], ["La", "4c", 0, 0.4176, 0.25], ["La", "8d", 0.25, 0.25, 0], ["Sn", "4c", 0, 0.6094, 0.25], ["Sb", "4c", 0, 0.8889, 0.25], ["N", "4c", 0, 0.2756, 0.25]], "relaxed_in": "r²SCAN+rVV10", "starting_structure": "a calculated one from the Alexandria database"}, "values": {"sites": {"Sb": {"isomer_shift_mm_per_s": 1.47, "quadrupole_coupling_mm_per_s": -2.17, "Vzz_1e21_V_per_m2": 4.95, "asymmetry": 0.59, "Vzz_axis": "along c (towards a neighbouring La)", "contact_hyperfine_field_T": null}}}, "ground_state": {"method": "r²SCAN+rVV10", "program": "dft", "energy_above_hull_meV_per_atom": 68, "magnetic_order": "ferromagnetic"}, "notes_on_the_results": {"notes": ["At Sb the calculation gives a contact hyperfine field of −5.7 T, counted as positive along the crystal's net spin moment.", "By Löwdin's projections, Sb's valence shell holds 1.53 s and 3.86 p electrons, of which the p orbital along the axis of Vzz holds 1.28 electrons, and the two across it 1.29 each on average. These counts move charge from anions to cations, so they compare only between sites with like neighbours, and to about 0.03 electron. In our tests an imbalance of under 0.2 electron followed the gradient poorly. In a few test crystals an s electron was worth about −19 mm/s of shift, and a p electron +1."]}, "run_times": {"this_property": ["r²SCAN+rVV10 single point with electric field gradients, 2 runs (14 atoms, spin-polarised): 65 s (200 k-points) and 90 s (480 k-points) on 16 vCPUs (AMD EPYC).", "r²SCAN+rVV10 single point (14 atoms, 216 k-points, spin-polarised): 79 s on 16 vCPUs (AMD EPYC).", "Together these used 62 vCPU-minutes."]}}